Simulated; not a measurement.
{"formula": "HfIr4Sn6", "space_group": "I-42m", "property": "Mössbauer parameters", "of": {"nucleus": "119Sn"}, "method": {"name": "r²SCAN", "program": "dft", "known_error": "In our tests its isomer shifts missed 27 measured ones by 0.12 mm/s on average, and its splittings were typically a quarter off, and too large for tin(II)."}, "notes": ["The parameters are for atoms at rest. Velocities are for the γ ray of 23.87 keV. The splitting has the sign of eQVzz, for the excited level's tabulated quadrupole moment Q of −132 mb (Stone, IAEA, INDC(NDS)-0833, 2021). A site's number counts its element's sites in the structure's order.", "The isomer shift is against CaSnO₃ or SnO₂, from the density at the nucleus by a straight line that is fitted to the measured shifts of 27 sites. How well it ranks similar crystals hasn't been tested.", "Spin–orbit coupling is left out, which can move the gradients at and beside Hf, Ir and Sn. In our tests it moved some heavy elements' by next to nothing, and Bi's in Bi₂Se₃ by over half."], "values": {"sites": {"Sn1": {"isomer_shift_mm_per_s": 1.62, "quadrupole_splitting_mm_per_s": -2.87, "Vzz_1e21_V_per_m2": 33.7, "asymmetry": 0.4, "Vzz_axis": "along c"}, "Sn2": {"isomer_shift_mm_per_s": 1.68, "quadrupole_splitting_mm_per_s": 1.62, "Vzz_1e21_V_per_m2": -19.4, "asymmetry": 0.22, "Vzz_axis": "towards a neighbouring Ir"}}, "mean_isomer_shift_mm_per_s": 1.66}, "structure": {"cell": {"a": 6.924, "c": 9.655}, "sites": [["Hf", "2a", 0, 0, 0], ["Ir", "8i", 0.197, 0.197, 0.4294], ["Sn", "4c", 0, 0.5, 0], ["Sn", "8i", 0.1508, 0.1508, 0.7102]], "relaxed_in": "r²SCAN", "starting_structure": "a guess, made by putting other elements into a known structure and scaling its cell"}, "ground_state": {"method": "r²SCAN", "program": "dft", "energy_above_hull_meV_per_atom": 191, "magnetic_order": "none"}, "notes_on_the_results": {"notes": ["By Löwdin's projections, Sn1's valence shell holds 1.36 s and 2.66 p electrons, of which the p orbital along the axis of Vzz holds 0.66 electrons, and the two across it 1.00 each on average; Sn2's valence shell holds 1.40 s and 2.69 p electrons, of which the p orbital along the axis of Vzz holds 1.02 electrons, and the two across it 0.84 each on average. These counts move charge from anions to cations, so they compare only between sites with like neighbours, and to about 0.03 electron. In our tests such counts followed large changes of a gradient, but not always those of about 10%. In a few test crystals an s electron was worth about +3.6 mm/s of shift, and a p electron −0.4."]}, "run_times": {"this_property": ["r²SCAN single point with electric field gradients (11 atoms, 10×10×10 k-mesh): 21 s on 16 vCPUs (AMD EPYC).", "r²SCAN single point with electric field gradients (11 atoms, 7×7×7 k-mesh): 31 s on 4 vCPUs (AMD EPYC).", "r²SCAN single point (11 atoms, 7×7×7 k-mesh): 31 s on 4 vCPUs (AMD EPYC).", "Together these used 9.7 vCPU-minutes."]}}